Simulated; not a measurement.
{"formula": "Ir1.476Rh0.524P", "space_group": "Fm-3m", "property": "random alloy", "of": {"alloy": "(Ir1-xRhx)2P", "x": 0.262}, "method": {"name": "r²SCAN on a special quasirandom cell of 63 atoms, at 0 K and without the entropy of mixing", "program": "The DFT code, and icet 4.0 for the arrangement", "known_error": "We have no test on such alloys, and in our tests on eight alloys of two metals, the mixing energy missed the measured or fitted one by 17 meV per atom on average, and by 48 in Cu–Au."}, "notes": ["Neither end member was found to have moments, and the cell was calculated without spin.", "The distances are means over each shared site's 4 nearest atoms.", "The formation energy is relative to fcc Ir, fcc Rh and black P (measured enthalpies usually start from red P or else from white P, which lies higher)."], "values": {"mixing_energy_meV_per_atom": -2.1, "interaction_parameter_eV_per_shared_site": -0.016, "formation_energy_eV_per_atom": -0.574, "density_g_per_cm3": 14.42, "volume_Å3_per_atom": 14.15, "volume_above_vegards_law_percent": 0.0, "mean_nearest_neighbour_distances_Å": {"Ir–P": 2.4, "Rh–P": 2.4}}, "structure": {"cell": {"a": 5.537}, "sites": [[{"Ir": 0.738, "Rh": 0.262}, "8c", 0.25, 0.25, 0.25], ["P", "4a", 0, 0, 0]], "relaxed_in": "r²SCAN", "starting_structure": "one between the relaxed Ir2P and Rh2P, both begun in the structure of Ir2P, which is a measured one from the Crystallography Open Database"}, "ground_state": {"method": "r²SCAN", "program": "dft", "energy_above_hull_meV_per_atom": 1}, "notes_on_the_results": {"notes": ["Among measured and predicted phases the hull is of RhIrP (F-43m) and Ir2P (Fm-3m), and lies 3 meV per atom below the end members in this structure, from which the mixing energy is taken.", "The mixing energy takes the end members on the cell's own k-points, and would be −2.0 meV per atom with them on their usual meshes. In our tests on small cells of metals, the k-points left errors of up to 4 meV per atom in the mixing energy.", "The structure is the supercell's average, in Ir2P's symmetry, and the atoms lie up to 0.02 Å from its sites. A learned potential took the relaxation's first steps, and DFT finished it."]}, "run_times": {"this_property": ["r²SCAN single point, 10 runs (3 atoms): from 4 s (9×9×9 k-mesh, light settings) to 30 s (2,520 k-points) on 4 vCPUs (AMD EPYC), summing to 98 s.", "r²SCAN single point (63 atoms, 120 k-points): 5.0 min on 16 vCPUs (AMD EPYC).", "r²SCAN relaxation, 4 runs (3 atoms): from 6 s (1,024 k-points, 3 steps) to 11 s (17×17×17 k-mesh, 5 steps) on 4 vCPUs (AMD EPYC), summing to 35 s.", "r²SCAN relaxation (63 atoms, 48 k-points, 4 steps): 2.6 min on 16 vCPUs (AMD EPYC).", "r²SCAN single point with band energies, 2 runs (3 atoms, 1,024 k-points, bands at 177 k-points): 6 s each on 4 vCPUs (AMD EPYC).", "r²SCAN single point with density of states (3 atoms, 15×15×15 k-mesh): 11 s on 4 vCPUs (AMD EPYC).", "r²SCAN+SOC single point with density of states (3 atoms, 15×15×15 k-mesh): 8 s on 16 vCPUs (AMD EPYC).", "The learned potential PET-MAD, first guess at the structure, which DFT may not use (3 atoms): 10 s on 4 vCPUs (Intel Xeon).", "The learned potential PET-MAD, relaxations of the shaken end members, with the choice of their supercell (63 atoms): 28 s on 4 vCPUs (Intel Xeon).", "icet and the learned potential PET-MAD, search for a special quasirandom structure, and its relaxation to start DFT from (63 atoms): 29 s on 4 vCPUs (Intel Xeon).", "Together these used 2.3 vCPU-hours.", "Of these, the runs added for a random alloy's supercell (methods run: r²SCAN, a learned potential) used 2.3 vCPU-hours.", "A calculation may also rest on runs that weren't added for it.", "Its runs, timed or not, include those on its pure end members."]}}